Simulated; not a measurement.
{"formula": "Ca4OCl6", "space_group": "P6_3mc", "property": "Raman spectrum", "method": {"name": "harmonic modes at Γ, from force constants, Born charges and Raman tensors by perturbation theory in r²SCAN, with Placzek's formula for a powder's areas at 532 nm and 300 K, off resonance", "program": "The DFT code, with our own scripts for the modes, their symmetries and their areas", "known_error": "In our tests on 40 insulators, half of 110 measured Raman lines were met within 1.4%, and nine in ten within 7%; the line of largest area was the one that is measured strongest in 8 of 10 crystals (whose spectra we took from memory), and no efficiency was set against a measured one."}, "notes": ["Strongest means of largest area. Widths aren't calculated, and a narrow line may stand taller.", "Only a few kinds of bond are examined in naming a mode's motion, so it may also stretch others.", "Stability away from Γ wasn't calculated.", "The remaining notes are on the crystal's structure and ground state.", "The gap of a halide in r²SCAN is typically 25 to 35% too narrow, by our tests."], "caution": "Some of these results are doubtful; see the notes after them.", "structure": {"cell": {"a": 9.055, "c": 6.849}, "sites": [["Ca", "2b", "1/3", "2/3", 0], ["Ca", "6c", 0.1985, 0.8015, 0.4267], ["O", "2b", "1/3", "2/3", 0.3209], ["Cl", "6c", 0.1372, 0.8628, 0.0425], ["Cl", "6c", 0.4635, 0.5365, 0.7178]], "relaxed_in": "r²SCAN", "starting_structure": "a calculated one from the Materials Project"}, "values": {"lines_allowed_by_symmetry": 28, "strongest_line_cm-1": 416, "strongest_line_percent_of_area": 12, "strongest_line_efficiency_1e-9_per_cm_per_sr": 7.7, "total_efficiency_1e-9_per_cm_per_sr": 64, "lines": [{"frequency_cm-1": 71, "symmetry": "E2", "area_percent_of_strongest": 26, "kinetic_energy_and_motion": "Ca 64%, Cl 36%"}, {"frequency_cm-1": 92, "symmetry": "E1", "area_percent_of_strongest": 53, "kinetic_energy_and_motion": "Cl 60%, Ca 39%"}, {"frequency_cm-1": 94, "symmetry": "E2", "area_percent_of_strongest": 8, "kinetic_energy_and_motion": "Cl 79%, Ca 20%"}, {"frequency_cm-1": 107, "symmetry": "E1", "area_percent_of_strongest": 38, "kinetic_energy_and_motion": "Cl 70%, Ca 30%"}, {"frequency_cm-1": 111, "symmetry": "E2", "area_percent_of_strongest": "<1", "kinetic_energy_and_motion": "Cl 86%"}, {"frequency_cm-1": 117, "symmetry": "E2", "area_percent_of_strongest": 1, "kinetic_energy_and_motion": "Ca 62%, Cl 34%"}, {"frequency_cm-1": 135, "symmetry": "A1", "area_percent_of_strongest": 54, "kinetic_energy_and_motion": "Cl 86%"}, {"frequency_cm-1": 141, "symmetry": "E1", "area_percent_of_strongest": 29, "kinetic_energy_and_motion": "Ca 69%, Cl 30%"}, {"frequency_cm-1": 144, "symmetry": "E2", "area_percent_of_strongest": 39, "kinetic_energy_and_motion": "Cl 96%"}, {"frequency_cm-1": 151, "symmetry": "E2", "area_percent_of_strongest": 8, "kinetic_energy_and_motion": "Ca 55%, Cl 40%"}, {"frequency_cm-1": 153, "symmetry": "E1", "area_percent_of_strongest": 43, "kinetic_energy_and_motion": "Cl 54%, Ca 46%"}, {"frequency_cm-1": 153, "symmetry": "A1", "area_percent_of_strongest": 94, "kinetic_energy_and_motion": "Cl 94%"}, {"frequency_cm-1": 161, "symmetry": "E1", "area_percent_of_strongest": 15, "kinetic_energy_and_motion": "Cl 89%"}, {"frequency_cm-1": 181, "symmetry": "E2", "area_percent_of_strongest": 2, "kinetic_energy_and_motion": "Cl 57%, Ca 43%"}, {"frequency_cm-1": 184, "symmetry": "A1", "area_percent_of_strongest": 30, "kinetic_energy_and_motion": "Cl 57%, Ca 41%"}, {"frequency_cm-1": 186, "symmetry": "E1", "area_percent_of_strongest": 5, "kinetic_energy_and_motion": "Ca 76%, Cl 21%"}, {"frequency_cm-1": 191, "symmetry": "E1", "area_percent_of_strongest": 18, "kinetic_energy_and_motion": "Cl 69%, Ca 31%"}, {"frequency_cm-1": 196, "symmetry": "E2", "area_percent_of_strongest": 51, "kinetic_energy_and_motion": "Cl 65%, Ca 35%"}, {"frequency_cm-1": 198, "symmetry": "A1", "area_percent_of_strongest": 9, "kinetic_energy_and_motion": "Cl 87%"}, {"frequency_cm-1": 201, "symmetry": "E1", "area_percent_of_strongest": 13, "kinetic_energy_and_motion": "Cl 62%, Ca 36%"}, {"frequency_cm-1": 208, "symmetry": "E2", "area_percent_of_strongest": 2, "kinetic_energy_and_motion": "Cl 76%, Ca 24%"}, {"frequency_cm-1": 230, "symmetry": "A1", "area_percent_of_strongest": 5, "kinetic_energy_and_motion": "Ca 78%, Cl 17%"}, {"frequency_cm-1": 230, "symmetry": "E1", "area_percent_of_strongest": 16, "kinetic_energy_and_motion": "Cl 87%"}, {"frequency_cm-1": 249, "symmetry": "E2", "area_percent_of_strongest": 39, "kinetic_energy_and_motion": "Ca 71%, Cl 29%"}, {"frequency_cm-1": 298, "symmetry": "A1", "area_percent_of_strongest": 51, "kinetic_energy_and_motion": "Ca 98%"}, {"frequency_cm-1": 412, "symmetry": "E1", "area_percent_of_strongest": 35, "kinetic_energy_and_motion": "O 86%; stretches Ca–O"}, {"frequency_cm-1": 416, "symmetry": "E2", "area_percent_of_strongest": 100, "kinetic_energy_and_motion": "O 89%; stretches Ca–O"}, {"frequency_cm-1": 424, "symmetry": "A1", "area_percent_of_strongest": 48, "kinetic_energy_and_motion": "O 87%; stretches Ca–O"}], "optical_modes_by_where_symmetry_allows_them": {"Raman": "11E2", "Raman and infrared": "7A1 + 10E1", "neither Raman nor infrared": "3A2 + 8B1 + 3B2"}, "mean_electronic_permittivity": 3.09}, "ground_state": {"method": "r²SCAN", "program": "dft", "energy_above_hull_meV_per_atom": 0, "magnetic_order": "none"}, "notes_on_the_results": {"notes": ["The line at 153 cm⁻¹ is 94% as strong as the strongest, so a small error could make them change places.", "For the three strongest lines, the sites with at least 15% of the kinetic energy are: O (89%) in the E2 line at 416 cm⁻¹; Cl2 (56%) and Cl1 (38%) in the A1 line at 153 cm⁻¹; Cl1 (85%) in the A1 line at 135 cm⁻¹. An element's sites are numbered in the structure's order.", "Polar modes are given at their transverse frequencies, with only the Raman area that is scattered within about 15 cm⁻¹ of those. Their longitudinal and oblique waves scatter at other frequencies, up to 476 cm⁻¹, and are left out of the lines, the total and the shares."]}, "run_times": {"this_property": ["r²SCAN DFPT Γ-point phonons, permittivity and Born charges with their ground state (22 atoms, 36 k-points, further k-points of its own for the field's response): 64 s on 16 vCPUs (AMD EPYC).", "r²SCAN DFPT Raman tensors and χ⁽²⁾ with their ground state (22 atoms, 12 k-points, further k-points of its own for the field's response): 68 s on 16 vCPUs (AMD EPYC).", "Together these used 35 vCPU-minutes."]}}